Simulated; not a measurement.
{"series": "Loss of O from Mo(O)Z4 as an atom, in the gas", "what_changes": "the ligand Z, which stays", "about": "These values are gathered from the members' own records, and the series may have further members that aren't given here. A pair of members is compared in the methods that have both. The methods disagree on it if two put it in opposite orders, each by more than any stated margin, and it's otherwise too close to tell if one is within that margin. Signs are counted likewise. A percentage is null where the mean size is within the margin. Agreement between methods doesn't show that they're right.", "quantities": [{"quantity": "the reaction's enthalpy at 298 K, in kJ/mol", "methods_and_checks": ["Single points, in Gaussian bases, on PBE0-D3(BJ) structures, with shared vibrational and spin–orbit terms. CCSD(T) is in a triple-zeta basis, with MP2's correction to quadruple zeta. A member may never have been made. The check that follows covers only the members that are marked as within it. On 30 measured transition metals' bond enthalpies (nearly all to F, Cl or methyl, and none of them to Zr or Hf), ωB97M-V is off by a mean of 18 kJ/mol (4.8%), and passes the marks that were set beforehand."], "members": [{"member": "MoOF4 (Z = F)", "note": "ωB97M-V's reaction energy is 28 kJ/mol below CCSD(T)'s 584 (both electronic), so the main value is unsure.", "ωB97M-V": 547.1, "PBE0-D3(BJ)": 552.5, "r²SCAN-D4": 617.7, "ωB97M(2)": 595.4, "CCSD(T)": 575.0}, {"member": "MoOCl4 (Z = Cl)", "note": "ωB97M-V's reaction energy is 34 kJ/mol below CCSD(T)'s 466 (both electronic), so the main value is unsure.", "ωB97M-V": 424.9, "PBE0-D3(BJ)": 435.4, "r²SCAN-D4": 487.4, "ωB97M(2)": 483.5, "CCSD(T)": 459.3}, {"member": "MoOBr4 (Z = Br)", "note": "ωB97M-V's reaction energy is 35 kJ/mol below CCSD(T)'s 454 (both electronic), so the main value is unsure.", "ωB97M-V": 414.3, "PBE0-D3(BJ)": 427.1, "r²SCAN-D4": 475.8, "ωB97M(2)": 474.2, "CCSD(T)": 449.2}], "agreement": {"margin": 4.0, "all methods": {"on_each_member's_sign": {"agree": 3, "disagree": 0}, "on_each_pair's_order": {"agree": 3, "disagree": 0}}, "PBE0-D3(BJ) against ωB97M-V": {"on_each_member's_sign": {"agree": 3, "disagree": 0}, "on_each_pair's_order": {"agree": 3, "disagree": 0}, "mean_difference": 9.57, "mean_absolute_difference_as_percent_of_the_mean_size": 2.1, "mean_absolute_difference_in_changes_between_members_as_percent_of_their_mean_size": 5.6}, "r²SCAN-D4 against ωB97M-V": {"on_each_member's_sign": {"agree": 3, "disagree": 0}, "on_each_pair's_order": {"agree": 3, "disagree": 0}, "mean_difference": 64.9, "mean_absolute_difference_as_percent_of_the_mean_size": 14.0, "mean_absolute_difference_in_changes_between_members_as_percent_of_their_mean_size": 6.9}, "ωB97M(2) against ωB97M-V": {"on_each_member's_sign": {"agree": 3, "disagree": 0}, "on_each_pair's_order": {"agree": 3, "disagree": 0}, "mean_difference": 55.6, "mean_absolute_difference_as_percent_of_the_mean_size": 12.0, "mean_absolute_difference_in_changes_between_members_as_percent_of_their_mean_size": 8.7}, "CCSD(T) against ωB97M-V": {"on_each_member's_sign": {"agree": 3, "disagree": 0}, "on_each_pair's_order": {"agree": 3, "disagree": 0}, "mean_difference": 32.4, "mean_absolute_difference_as_percent_of_the_mean_size": 7.0, "mean_absolute_difference_in_changes_between_members_as_percent_of_their_mean_size": 5.3}}}, {"quantity": "the length of the bond that breaks, in Å", "methods_and_checks": ["Relaxed in PBE0-D3(BJ), in the DFT code. On 33 measured gas-phase bond lengths, PBE0-D3(BJ) is off by a mean of 0.009 Å (0.5%), and passes the marks that were set beforehand."], "members": [{"member": "MoOF4 (Z = F)", "PBE0-D3(BJ)": 1.636}, {"member": "MoOCl4 (Z = Cl)", "PBE0-D3(BJ)": 1.633}, {"member": "MoOBr4 (Z = Br)", "PBE0-D3(BJ)": 1.633}]}]}